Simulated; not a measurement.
{"formula": "TaPtZn", "space_group": "P-62m", "property": "relaxed structure and formation energy", "method": {"name": "r²SCAN", "program": "dft", "known_error": "On alloys and other crystals with few anions or none in our tests, it missed measured formation enthalpies by 0.05 eV per atom and volumes by 1.5% on average. Its competing phases and elements may have used any of our builds. Put on one zero, their energies agreed within 0.13 meV per atom in nine of ten, but about one magnetic run in fifty ended in another state."}, "notes": ["A learned potential took the relaxation's first steps, and DFT finished it. No distortion of lower symmetry was looked for, except any that an order of spins or orbitals brings, so the crystal may be unstable against one.", "The values with spin–orbit coupling rest on a further run, with no atom moved. All the others leave it out.", "The hull is built from a list of measured and predicted phases of these elements, in the same method. Most of those were relaxed by a learned potential and then loosely by DFT, which in a few left the potential's cell as it was.", "In our tests the cohesive energies of 22 transition metals missed by 0.4 eV per atom on average, and a compound carries its elements' errors in proportion.", "The states at the Fermi level are averaged over about 0.1 eV.", "A label such as Pt1 counts that element's sites, in the structure's order.", "The formation energy is relative to bcc Ta, fcc Pt and hcp Zn.", "Our list of phases has no other structure of this formula, so none was compared."], "structure": {"cell": {"a": 7.531, "c": 2.822}, "sites": [["Ta", "3f", 0.3633, 0, 0], ["Pt", "1a", 0, 0, 0], ["Pt", "2d", "1/3", "2/3", 0.5], ["Zn", "3g", 0.7011, 0, 0.5]], "relaxed_in": "r²SCAN", "before_relaxation": {"source": "a calculated one from the Alexandria database", "space_group": "P-62m", "cell": {"a": 7.571, "c": 2.862}, "sites": [["Ta", "3f", 0.3643, 0, 0], ["Pt", "1a", 0, 0, 0], ["Pt", "2d", "1/3", "2/3", 0.5], ["Zn", "3g", 0.702, 0, 0.5]]}}, "values": {"formation_energy_eV_per_atom": -0.518, "energy_above_hull_meV_per_atom": 14, "cohesive_energy_eV_per_atom": 5.55, "band_gap_eV": 0.0, "states_at_fermi_level_per_eV_per_atom": 0.45, "unenhanced_sommerfeld_coefficient_mJ_per_K2_per_mol_of_atoms": 1.05, "density_g_per_cm3": 15.86, "volume_Å3_per_atom": 15.4, "magnetic_order": "none", "formation_energy_with_spin_orbit_eV_per_atom": -0.516, "band_gap_with_spin_orbit_eV": 0.0, "states_at_fermi_level_with_spin_orbit_per_eV_per_atom": 0.42, "dimensions_of_bonding": 3, "is_polar": false, "nearest_neighbours_Å": {"Pt–Zn": 2.65, "Ta–Pt": 2.74}, "neighbours": {"Ta": "5 Pt (1 at 2.74 and 4 at 2.79 Å), 2 Ta at 2.82 Å and 6 Zn (4 at 2.90 and 2 at 2.91 Å)", "Pt1": "6 Zn at 2.66 Å, 3 Ta at 2.74 Å and 2 Pt at 2.82 Å", "Pt2": "3 Zn at 2.65 Å, 6 Ta at 2.79 Å and 2 Pt at 2.82 Å", "Zn": "4 Pt (2 at 2.65 and 2 at 2.66 Å), 2 Zn at 2.82 Å and 6 Ta (4 at 2.90 and 2 at 2.91 Å) [anticuboctahedron]"}, "lowest_mixture_of_other_formulas": [{"formula": "Ta3Pt", "space_group": "Pm-3n", "share_of_atoms": 0.333, "formation_energy_eV_per_atom": -0.46, "structure_is_by_analogy": true}, {"formula": "PtZn3", "space_group": "I4/mmm", "share_of_atoms": 0.333, "formation_energy_eV_per_atom": -0.441, "structure_is_from": "the Materials Project"}, {"formula": "TaPt2Zn", "space_group": "P4/mmm", "share_of_atoms": 0.333, "formation_energy_eV_per_atom": -0.695, "structure_is_from": "Alexandria"}], "energy_above_that_mixture_meV_per_atom": 14}, "notes_on_the_results": {"notes": ["No lower state came from starting with parallel or opposed spins."]}, "run_times": {"relaxation_and_ground_state": ["The learned potential PET-MAD, first guess at the structure, which DFT may not use (9 atoms): 14 s on 4 vCPUs (AMD EPYC).", "r²SCAN single point, 11 runs: from 10 s (9 atoms, 325 k-points, light settings) to 43 s (18 atoms, 175 k-points, spin-polarised, light settings) on 4 vCPUs (AMD EPYC), summing to 3.8 min.", "r²SCAN single point, 3 runs (18 atoms, spin-polarised, light settings): from 24 s (175 k-points) to 38 s (234 k-points) on 16 vCPUs (AMD EPYC), summing to 97 s.", "r²SCAN relaxation (9 atoms, 325 k-points, 5 steps): 24 s on 4 vCPUs (AMD EPYC).", "r²SCAN relaxation (9 atoms, 833 k-points, 4 steps): 12 s on 16 vCPUs (AMD EPYC).", "r²SCAN single point with band energies (9 atoms, 378 k-points, bands at 164 k-points): 12 s on 16 vCPUs (AMD EPYC).", "r²SCAN single point with density of states (9 atoms, 160 k-points, 1,280-point k-mesh for the density of states): 31 s on 4 vCPUs (AMD EPYC).", "r²SCAN+SOC single point with density of states (9 atoms, 160 k-points, 1,280-point k-mesh for the density of states): 23 s on 16 vCPUs (AMD EPYC).", "Together these used 58 vCPU-minutes."]}}